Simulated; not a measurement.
{"formula": "Sc3Ga5", "space_group": "Cmcm", "property": "electric field gradients and quadrupole couplings", "method": {"name": "r²SCAN", "program": "dft", "known_error": "In our tests on 74 crystals, 83 quadrupole couplings of various elements lay typically 10% from the measured ones, and within 25% four times in five, though small ones can be far off."}, "notes": ["The gradients are for atoms at rest. Vzz is the tensor's principal value of largest size. A coupling is the size of eQVzz/h, for the isotope's tabulated quadrupole moment Q (Stone, IAEA, INDC(NDS)-0833, 2021). A site's number counts its element's sites in the structure's order."], "caution": "Some of these results are doubtful; see the notes after them.", "values": {"sites": {"Sc1": {"Vzz_1e21_V_per_m2": -0.1, "asymmetry": 0.15, "isotope": "45Sc", "quadrupole_coupling_size_MHz": 0.521, "highest_NQR_line_MHz": 0.111}, "Sc2": {"Vzz_1e21_V_per_m2": 1.28, "asymmetry": 0.84, "isotope": "45Sc", "quadrupole_coupling_size_MHz": 6.8, "highest_NQR_line_MHz": 1.35}, "Ga1": {"Vzz_1e21_V_per_m2": -5.06, "asymmetry": 0.64, "Vzz_axis": "along c", "isotope": "69Ga", "quadrupole_coupling_size_MHz": 20.9, "highest_NQR_line_MHz": 11.2}, "Ga2": {"Vzz_1e21_V_per_m2": 3.77, "asymmetry": 0.15, "Vzz_axis": "towards a neighbouring Ga", "isotope": "69Ga", "quadrupole_coupling_size_MHz": 15.6, "highest_NQR_line_MHz": 7.83}, "Ga3": {"Vzz_1e21_V_per_m2": 5.65, "asymmetry": 0.16, "Vzz_axis": "towards a neighbouring Ga", "isotope": "69Ga", "quadrupole_coupling_size_MHz": 23.4, "highest_NQR_line_MHz": 11.7}}}, "structure": {"cell": {"a": 8.763, "b": 7.154, "c": 9.206}, "sites": [["Sc", "4c", 0, 0.1364, 0.25], ["Sc", "8e", 0.2994, 0, 0], ["Ga", "4c", 0, 0.5172, 0.25], ["Ga", "8f", 0, 0.185, 0.5506], ["Ga", "8g", 0.2119, 0.7965, 0.25]], "relaxed_in": "r²SCAN", "starting_structure": "a calculated one from the Alexandria database"}, "ground_state": {"method": "r²SCAN", "program": "dft", "energy_above_hull_meV_per_atom": 0, "magnetic_order": "none"}, "notes_on_the_results": {"notes": ["By Löwdin's projections, Ga1's p orbital along the axis of Vzz holds 0.84 electrons, and the two across it 0.70 each on average; Ga2's p orbital along the axis of Vzz holds 0.72 electrons, and the two across it 0.84 each on average; Ga3's p orbital along the axis of Vzz holds 0.68 electrons, and the two across it 0.85 each on average. These counts move charge from anions to cations, so they compare only between sites with like neighbours, and to about 0.03 electron. In our tests an imbalance of under 0.2 electron followed the gradient poorly.", "At Sc1 and Sc2, a coarser mesh of k-points may change the gradient by up to a quarter, or by 0.04 × 10²¹ V/m² where it is small.", "Where the asymmetry is near 1, Vzz's sign and axis say little."]}, "run_times": {"this_property": ["r²SCAN single point with electric field gradients, 2 runs (16 atoms): 9 s (294 k-points) and 25 s (648 k-points) on 16 vCPUs (AMD EPYC).", "r²SCAN single point (16 atoms, 294 k-points): 34 s on 16 vCPUs (Intel Xeon).", "Together these used 18 vCPU-minutes."]}}